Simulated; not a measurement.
{"formula": "Nb5S8", "space_group": "P312", "property": "vacancy", "of": {"defect": "Nb vacancy", "site": ["Nb", "1a", 0, 0, 0], "charge": 0}, "method": {"name": "r²SCAN+rVV10 supercell, relaxed in a fixed cell", "program": "our DFT code", "known_error": "In 25 pure metals the vacancy's energy was 0.3 eV from the measured one on average and up to 1.1 eV off; no alloy or metallic compound was checked, and of magnetic compounds only two oxides, whose O vacancies were 0.3 and 0.9 eV too high."}, "notes": ["It is in a ferrimagnetic supercell of 117 atoms that repeats every 10.0 Å.", "In the compound the chemical potential of Nb is at most its element's, and wherever it is lower, the vacancy costs less by as much.", "An element's sites are numbered in the order in which the structure lists them.", "The remaining notes are on the crystal's structure and ground state.", "r²SCAN+rVV10 can give a metal moments that are too large, or that the real one lacks, and can choose the wrong order."], "caution": "The crystal's structure or ground state is in some doubt; see the notes after the results.", "structure": {"cell": {"a": 5.78, "c": 24.923}, "sites": [["Nb", "1a", 0, 0, 0], ["Nb", "2g", 0, 0, 0.1278], ["Nb", "2g", 0, 0, 0.3805], ["Nb", "2h", "1/3", "2/3", 0.1261], ["Nb", "2h", "1/3", "2/3", 0.2544], ["Nb", "2h", "1/3", "2/3", 0.3815], ["Nb", "2i", "2/3", "1/3", 0.1269], ["Nb", "2i", "2/3", "1/3", 0.3805], ["S", "6l", 0.0001, 0.3333, 0.6829], ["S", "6l", 0.3334, 0.0014, 0.5574], ["S", "6l", 0.3349, 0.0011, 0.0639], ["S", "6l", 0.3349, 0.0021, 0.1901]], "relaxed_in": "r²SCAN+rVV10", "starting_structure": "a calculated one from the Materials Project"}, "values": {"formation_energy_with_its_atom_put_in_its_element_eV": 2.06, "the_same_with_no_atom_moved_eV": 2.18, "element_as": "bcc Nb (space group Im-3m)", "change_of_net_moment_muB": 1.1}, "ground_state": {"method": "r²SCAN+rVV10", "program": "our DFT code", "energy_above_hull_meV_per_atom": 12, "magnetic_order": "ferrimagnetic", "kind_of_order_is_decided_in_this_method": false}, "notes_on_the_results": {"notes": ["Of the sites that DFT relaxed, the cheapest is Nb1.", "Relaxing moves the nearest atoms: 6 S by 0.02 Å inwards.", "A learned potential (PET-OMat) gave DFT its first guesses, and found no other low minimum by pushing the atoms around this vacancy. Also relaxed: Nb5, 0.29 eV higher (its largest move is Nb's 0.07 Å). That comparison is only on the relaxation's coarser k-points. Further sites were relaxed only with that potential, which puts Nb7, Nb2, Nb4 and 3 more higher, though it can misrank them.", "The remaining notes are on the crystal's structure and ground state.", "An estimate puts this formula's other structure higher. It rests on a stored DFT result in ABINIT's r²SCAN, shifted by a fit to the scale of our DFT code's r²SCAN+rVV10. Only the shift depends on a structure that a learned potential relaxed.", "The magnetic order is undecided, since the lowest states are too close to rank with confidence."]}, "run_times": {"this_property": ["Choice of a supercell: 1 s on 16 vCPUs (AMD EPYC).", "The learned potential PET-OMat, relaxations of a supercell with a vacancy (116 atoms, 8 defect positions): 56 s on 16 vCPUs (AMD EPYC).", "Our DFT code, r²SCAN+rVV10 relaxation in a fixed cell, 3 runs (9 k-points, spin-polarised, 5 steps): from 3.0 min (117 atoms) to 3.9 min (116 atoms) on 16 vCPUs (Intel Xeon), summing to 11 min.", "Our DFT code, r²SCAN+rVV10 single point, 5 runs (spin-polarised): from 68 s (39 atoms, 27 k-points) to 11 min (116 atoms, 72 k-points) on 16 vCPUs (Intel Xeon), summing to 29 min.", "Together these used 11 vCPU-hours.", "Its runs, timed or not, include those on the perfect crystal, but not any shared ones behind its element's energy."]}}